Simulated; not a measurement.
{"formula": "CaPd4Zn2In", "space_group": "R-3m", "property": "Bader charges", "method": {"name": "r²SCAN, with Bader's analysis of the density", "program": "our DFT code", "known_error": "In our tests on over 100 crystals, our DFT code's and VASP's mean charges of an element differed by 0.01 e in the median, and by about 0.3 e at most, in perchlorates, where our DFT code's match a calculation with all the electrons."}, "notes": ["Sites are numbered by element in the order of the structure's list, and are given only where an element's atoms differ by 0.05 e or more.", "A Bader charge is not an oxidation state: in a salt it's usually smaller, and in an alloy it also counts how the atoms share the space.", "Our own script averages the atoms' charges, and gives any maximum of the density on a bond between two like atoms of a non-metal or metalloid to those atoms.", "Electrons between the atoms, as in an electride, count as an atom's unless the density has a maximum there."], "structure": {"cell": {"a": 4.527, "c": 22.292}, "sites": [["Ca", "3a", 0, 0, 0], ["Pd", "6c", 0, 0, 0.1289], ["Pd", "6c", 0, 0, 0.3813], ["Zn", "6c", 0, 0, 0.2519], ["In", "3b", 0, 0, 0.5]], "relaxed_in": "r²SCAN", "starting_structure": "a calculated one from the Alexandria database"}, "values": {"mean_charges_e": {"Ca": 1.32, "Pd": -0.65, "Zn": 0.29, "In": 0.69}, "charges_of_unlike_sites_e": {"Pd1": -0.57, "Pd2": -0.72}, "mean_basin_volumes_Å3": {"Ca": 11.4, "Pd": 19.4, "Zn": 13.8, "In": 15.2}}, "ground_state": {"method": "r²SCAN", "program": "our DFT code", "energy_above_hull_meV_per_atom": 110, "magnetic_order": "none"}, "run_times": {"this_property": ["Our DFT code, r²SCAN single point with Bader charges (8 atoms, 864 k-points): 40 s on 4 vCPUs (Intel Xeon)."]}}